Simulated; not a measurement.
{"formula": "CoMnCrO4", "space_group": "P4_122", "property": "magnetic ground state among collinear orders", "method": {"name": "r²SCAN+U (U = 2.3 eV on Co, 1.7 eV on Mn and 1 eV on Cr)", "program": "dft", "known_error": "On oxides and halides with a U in our tests, it told rightly whether a magnet has a net moment or is an antiferromagnet in 158 of 184, missed measured ordered moments by 0.3 μB on average, and gave an order to 10 of 11 that really have none. Its competing phases and elements may have used any of our builds. Put on one zero, their energies agreed within 0.13 meV per atom in nine of ten, but about one magnetic run in fifty ended in another state."}, "notes": ["The moments are spins alone, and a site's is that within a sphere whose radius is about 0.4 of its atom's shortest bond.", "In our tests on oxides, the gap in r²SCAN with a U missed measured ones by 0.5 eV on average, and was about as often too wide as too narrow."], "caution": "Some of these results are doubtful; see the notes after them.", "structure": {"cell": {"a": 5.887, "c": 8.315}, "sites": [["Co", "4a", 0, 0.2453, 0], ["Mn", "4c", 0.2483, 0.2483, 0.375], ["Cr", "4b", 0.5, 0.2461, 0], ["O", "8d", 0.0268, 0.2435, 0.7681], ["O", "8d", 0.2433, 0.4674, 0.9888]], "relaxed_in": "r²SCAN+U (U = 2.3 eV on Co, 1.7 eV on Mn and 1 eV on Cr)", "starting_structure": "a calculated one from the Open Quantum Materials Database"}, "values": {"magnetic_order": "antiferromagnetic", "kind_of_order_is_decided_in_this_method": true, "net_moment_μB_per_formula_unit": 0.0, "site_moments_μB": {"Co": [0.05, -0.05, 0.0], "Mn": [3.97, -3.97], "Cr": [2.45, -2.45, 2.42, -2.42]}, "list_of_orders": [{"order": "spins opposed in none of the Cr–Cr pairs at 2.99 Å, none of the Cr–Mn pairs at 3.42 Å and all at 3.46 Å", "energy_meV_per_magnetic_atom": -12.9}, {"order": "spins opposed in none of the Cr–Cr pairs at 2.99 Å, 3/4 of the Cr–Mn pairs at 3.42 Å and 3/4 at 3.46 Å", "energy_meV_per_magnetic_atom": -12.0}, {"order": "Cr opposed to Mn (spins opposed in none of the Cr–Cr pairs at 2.99 Å, all of the Cr–Mn pairs at 3.42 Å and all at 3.46 Å)", "energy_meV_per_magnetic_atom": -11.5}, {"order": "the ground state's order (spins opposed in all of the Cr–Cr pairs at 2.99 Å, half of the Cr–Mn pairs at 3.42 Å and half at 3.46 Å)", "energy_meV_per_magnetic_atom": -10.9}, {"order": "parallel spins", "energy_meV_per_magnetic_atom": 0}]}, "ground_state": {"method": "r²SCAN+U", "program": "dft", "energy_above_hull_meV_per_atom": 73}, "notes_on_the_results": {"notes": ["By their coarse meshes of k-points, the list's energies can be several meV off.", "Spins are opposed in all of the Cr–Cr pairs at 2.96 Å and in half of the Cr–Mn pairs at 3.43 Å.", "No state is clearly lower than this one, of those found from 38 collinear starts. The list's distances and energies, per Mn or Cr atom, are from rougher runs with fewer k-points, on the structure relaxed from parallel spins. With the two compared states relaxed and with the full k-points, this state lies 13.1 meV per Mn or Cr atom below parallel spins. The list leaves out further states, from −11.3 up.", "A run that starts from free atoms' orbitals, with high parallel spins, ends instead in a metal. That lies 100 meV per atom above the lowest state that a search of the orbitals finds, with both on a starting guess that a learned potential had relaxed and DFT hadn't."]}}